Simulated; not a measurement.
{"formula": "Ba2IrO4", "space_group": "I4/mmm", "property": "phonon spectrum", "method": {"name": "harmonic phonons by finite displacements in r²SCAN", "program": "Our DFT code for the forces and phonopy 4.13 for the interpolation, with our own scripts for the force constants and sums", "known_error": "In our tests of r²SCAN, 11 of 136 crystals with a measured structure had an imaginary mode, and in 7 crystals whose lowest mode was at 20i to 73i cm⁻¹, VASP's lay within 9 cm⁻¹ of it."}, "notes": ["The force constants are from frozen waves at 4 distinct wavevectors, on a superlattice that is at least 8 Å across.", "The electrons are smeared by 0.15 eV, which weakens any anomaly that comes from the Fermi surface.", "The zone's boundary is listed only where a wave doubles the cell.", "The k-points can move a metal's low modes far: in our tests a denser mesh raised one by half in one metal, and made a large imaginary one real in another.", "The spectrum is that of this magnetic state, and weak moments that the real metal lacks could hide an instability.", "The dispersion's lines are in the reciprocal axes of the conventional cell, and run from Γ up to the wave that doubles the primitive cell. A point with * is interpolated, which is least sure for the lowest branches, and can make a real mode imaginary. On a superlattice under 10 Å across, a low mode with * can be off by half or more, as one was in our test of HfVGe.", "A negative frequency is an imaginary one.", "Wavevectors q are in the reciprocal axes of the conventional cell.", "The values leave out spin–orbit coupling.", "The remaining notes are on the crystal's structure and ground state.", "Without a U, r²SCAN can turn an insulating oxide or halide with moments into a metal.", "The magnetic orders were compared without spin–orbit coupling, which is strong on Ir, and can change which is lowest.", "r²SCAN can give a metal moments that are too large, or that the real one lacks, and can choose the wrong order."], "caution": "Some of these results are doubtful; see the notes after them.", "structure": {"cell": {"a": 4.011, "c": 13.372}, "sites": [["Ba", "4e", 0, 0, 0.3546], ["Ir", "2a", 0, 0, 0], ["O", "4c", 0, 0.5, 0], ["O", "4e", 0, 0, 0.1544]], "relaxed_in": "r²SCAN", "starting_structure": "a calculated one from the Materials Project"}, "values": {"has_imaginary_modes": true, "most_imaginary_frequency_cm-1": -103, "most_imaginary_at": "q = (1/2, 1/2, 0)", "highest_frequency_cm-1": 718, "optical_frequencies_at_gamma_cm-1": [95, 95, 108, 108, 139, 153, 188, 188, 195, 236, 236, 254, 302, 302, 424, 514, 549, 549], "frequencies_at_zone_boundary_cm-1": {"q = (1/2, 1/2, 0)": [-103, 68, 80, 106, 108, 113, 122, 128, 141, 170, 210, 213, 253, 273, 282, 313, 322, 442, 459, 696, 718], "q = (0, 0, 1)": [44, 44, 78, 78, 93, 112, 112, 118, 129, 190, 190, 195, 232, 232, 271, 304, 304, 462, 525, 549, 549], "q = (1/2, 0, 1/2)": [48, 66, 87, 100, 114, 122, 127, 140, 143, 157, 188, 199, 213, 263, 326, 348, 366, 462, 469, 551, 701]}, "dispersion_cm-1": {"(ζ, 0, 0)": {"ζ = 0": [0, 0, 0, 95, 95, 109, 109, 139, 153, 188, 188, 195, 236, 236, 254, 302, 302, 424, 514, 549, 549], "ζ = 1/4*": [49, 60, 93, 99, 101, 115, 127, 140, 152, 164, 167, 199, 217, 251, 309, 314, 339, 431, 497, 550, 628], "ζ = 1/2*": [48, 64, 87, 108, 108, 122, 126, 141, 141, 161, 186, 199, 213, 263, 326, 346, 369, 457, 473, 551, 701], "ζ = 3/4*": [62, 65, 81, 90, 116, 119, 129, 138, 148, 161, 166, 199, 234, 248, 310, 316, 339, 461, 499, 550, 628], "ζ = 1": [44, 44, 78, 78, 93, 112, 112, 118, 129, 190, 190, 195, 232, 232, 271, 304, 304, 462, 525, 549, 549]}, "(ζ, ζ, 0)": {"ζ = 0": [0, 0, 0, 95, 95, 109, 109, 139, 153, 188, 188, 195, 236, 236, 254, 302, 302, 424, 514, 549, 549], "ζ = 1/8*": [44, 55, 75, 90, 103, 114, 127, 146, 156, 165, 172, 197, 210, 268, 274, 315, 315, 427, 503, 572, 574], "ζ = 1/4*": [68, 76, 90, 103, 114, 116, 134, 134, 154, 169, 174, 176, 220, 288, 294, 329, 332, 433, 484, 625, 635], "ζ = 3/8*": [-73, 88, 93, 97, 105, 114, 123, 135, 137, 167, 202, 203, 243, 282, 290, 322, 328, 439, 466, 676, 695], "ζ = 1/2": [-103, 68, 80, 106, 108, 113, 122, 128, 141, 170, 210, 213, 253, 273, 282, 313, 322, 442, 459, 696, 718]}, "(0, 0, ζ)": {"ζ = 0": [0, 0, 0, 95, 95, 109, 109, 139, 153, 188, 188, 195, 236, 236, 254, 302, 302, 424, 514, 549, 549], "ζ = 1/4*": [14, 14, 29, 93, 93, 109, 109, 139, 148, 188, 188, 195, 236, 236, 257, 302, 302, 429, 516, 549, 549], "ζ = 1/2*": [28, 28, 57, 88, 88, 110, 110, 136, 139, 189, 189, 195, 234, 234, 264, 303, 303, 441, 521, 549, 549], "ζ = 3/4*": [39, 39, 80, 81, 81, 111, 111, 126, 132, 190, 190, 195, 233, 233, 269, 304, 304, 455, 524, 549, 549], "ζ = 1": [44, 44, 78, 78, 93, 112, 112, 118, 129, 190, 190, 195, 232, 232, 271, 304, 304, 462, 525, 549, 549]}}, "density_of_states": {"bin_width_cm-1": 40, "percent_of_modes": [1, 8, 18, 17, 10, 7, 5, 6, 8, 0, 1, 6, 2, 2, 2, 2, 2, 2], "percent_imaginary": 1.1}, "mean_frequency_cm-1": null, "zero_point_energy_meV_per_atom": null, "vibrational_entropy_J_per_K_mol_atoms": null, "isochoric_heat_capacity_J_per_K_mol_atoms": null}, "ground_state": {"method": "r²SCAN", "program": "our DFT code", "energy_above_hull_meV_per_atom": 14, "magnetic_order": "ferromagnetic", "kind_of_order_is_decided_in_this_method": false}, "notes_on_the_results": {"notes": ["The imaginary modes weren't calculated again with more k-points, although too few can make one where the bands are steep.", "There are imaginary modes at 1 of the 4 wavevectors that were calculated. The lowest calculated mode is 103i cm⁻¹ at q = (1/2, 1/2, 0). It has 100% of its kinetic energy on O, and moves the atoms mostly perpendicular to c. O moves furthest. So in r²SCAN the crystal would distort at 0 K, but that functional can invent such a mode in a magnetic metal. In our test it gave a stable ferromagnet (hcp Co) a mode of about 250i cm⁻¹ in two codes, where PBEsol has a real one at 266 cm⁻¹.", "The sums over the modes don't count as values, since they need every mode to be real. With every imaginary mode, which is 1.1% of all, taken as a real one of the same size, the sums over the zone give a mean frequency of 245 cm⁻¹, a zero-point energy of 45.5 meV per atom, and at 298 K an entropy of 28.6 and a heat capacity of 21.6 J/(K·mol of atoms). The lowest gap in the spectrum runs from 369 to 424 cm⁻¹.", "It's calculated as a metal, without LO–TO splitting, so if the real crystal has a gap, the top of each band of modes may be too low.", "The forces are those of its calculated ferromagnetic order at 0 K.", "The remaining notes are on the crystal's structure and ground state.", "The magnetic order is undecided, since the lowest states are too close to rank with confidence.", "Spin–orbit coupling takes the ground state's largest spin moment from 0.41 to 0.21 μB."]}, "run_times": {"this_property": ["Our DFT code, r²SCAN single point (7 atoms, 800 k-points, spin-polarised): 32 s on 4 vCPUs (AMD EPYC).", "Our DFT code, r²SCAN single point, 24 runs (spin-polarised): from 27 s (7 atoms, 800 k-points) to 70 s (14 atoms, 400 k-points) on 16 vCPUs, summing to 19 min.", "phonopy, phonon spectrum and thermal properties from given force constants (7 atoms): 2 s on 4 vCPUs (AMD EPYC).", "phonopy, phonon density of states from given force constants (7 atoms): 1 s on 4 vCPUs (AMD EPYC).", "phonopy, phonon dispersion from given force constants (7 atoms): 2 s on 4 vCPUs (AMD EPYC).", "Together these used 5.1 vCPU-hours."]}}